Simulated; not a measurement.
{"formula": "TaW2", "space_group": "Fmmm", "property": "orbital make-up of the electronic states", "method": {"name": "r²SCAN, with Löwdin's projections of the states", "program": "our DFT code", "known_error": "In our tests on 61 crystals, our DFT code and VASP agreed within 0.05 eV on a centre and 1 point on a share nine times in ten, but another choice of orbitals often changes a share by 10 to 60% of itself, and typically moves a centre by 0.1 eV, or by 0.3 for an early metal's d and 0.7 for a metal's p."}, "notes": ["Our DFT code projects the states on free atoms' orbitals, made orthogonal by Löwdin's method, and our own script averages over energy, so counts and shares are approximate.", "A shell's centre is the mean energy of the middle 80% of its filled states, over all its element's atoms, and its marks are the means around their 10% and 90% points. Its count includes its share of the bonds, so a formally empty shell has one too.", "Energies are from the Fermi level, and states are counted down to −17 eV. A shell may have gaps between its marks, so its centre is a mean and needn't be a level. Weight in a distant band can pull a mark far out, and the centre too.", "Densities of states are of both spins, and are converged to about 5%, except beside narrow peaks and in dips. Those at the Fermi level are averaged over about 0.1 eV, so beside a steep edge they take in its tail.", "The rest of the states lies in shells that aren't named, such as most elements' outer s, or in no orbital, as between the atoms. Most metals' empty p shells aren't projected on, so their neighbours' counts and shares take in part of that weight.", "These states are calculated without spin–orbit coupling, which would split Ta 5d and W 5d."], "caution": "The crystal's structure or ground state is in some doubt; see the notes after the results.", "values": {"filled_shells": {"Ta 5d": {"electrons_per_atom": 4.1, "centre_eV": -2.12, "lower_mark_eV": -4.5, "upper_mark_eV": -0.5}, "W 5d": {"electrons_per_atom": 4.9, "centre_eV": -2.58, "lower_mark_eV": -4.8, "upper_mark_eV": -0.8}}, "states_at_the_fermi_level_per_eV_per_atom": 0.41, "mean_states_per_eV_per_atom_in_ranges_from_the_fermi_level": {"−1.5 to 0 eV": 1.05, "−0.3 to 0 eV": 0.56, "0 to 0.3 eV": 0.37, "0 to 1.5 eV": 0.42}, "shares_at_the_fermi_level_percent": {"W 5d": 47, "Ta 5d": 31, "the rest": 22}, "states_at_the_fermi_level_per_eV_per_atom_of_its_element": {"Ta 5d": 0.38, "W 5d": 0.29}}, "structure": {"cell": {"a": 3.198, "b": 4.565, "c": 13.542}, "sites": [["Ta", "4a", 0, 0, 0], ["W", "8i", 0, 0, 0.3308]], "relaxed_in": "r²SCAN", "starting_structure": "a calculated one, made by putting other elements into a structure from the Materials Project or the Crystallography Open Database and relaxing it with the learned potential PET-OMat"}, "ground_state": {"method": "r²SCAN", "program": "our DFT code", "energy_above_hull_meV_per_atom": 51, "magnetic_order": "none"}, "notes_on_the_results": {"notes": ["Within 1.5 eV of the Fermi level the density of states, per eV and atom and averaged over about 0.1 eV, is highest (1.46) at −1.15 eV. It stays above half of that from −2.93 to −0.33 eV, which reaches beyond those 1.5 eV. Within 1.5 eV of the Fermi level it is lowest (0.35) at +0.40 eV.", "The remaining notes are on the crystal's structure and ground state.", "The crystal lies 51 meV per atom above another structure of this formula, one from OQMD in space group I4/mmm."]}, "run_times": {"this_property": ["Our DFT code, r²SCAN single point with density of states (3 atoms, 14×14×14 k-mesh, 25×25×25 k-mesh for the density of states): 16 s on 16 vCPUs (AMD EPYC)."]}}